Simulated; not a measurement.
{"formula": "Cs2VSeS2", "space_group": "C2/m", "property": "refractive index and optical absorption", "method": {"name": "r²SCAN+rVV10 by independent particles, moved to HSE06's gap, without excitons, local fields, phonons or spin–orbit coupling", "program": "dft", "known_error": "In our tests on 54 crystals with direct gaps over 1.2 eV, it missed the refractive index measured below the gap by 3% on average, while Abbe numbers were about a quarter too high, and absorption near the edge was often only half the measured."}, "notes": ["The onsets share the error of HSE06's gap. We have no test on such crystals, and in our tests on other compounds of early transition metals HSE06 was usually wider than the measured gap, mostly an edge of absorption, by 0.4 to 1.0 eV.", "Coordinates of k are in the reciprocal axes of the conventional cell."], "caution": "Some of these results are doubtful; see the notes after them.", "values": {"refractive_index_at_long_wavelengths": 2.11, "electronic_permittivity": 4.44, "refractive_index_at_589_nm": 2.28, "refractive_index_at_589_nm_by_polarisation": {"along b": 2.03, "at 3° from a": 2.29, "nearly perpendicular to the ab plane": 2.5}, "birefringence_at_long_wavelengths": 0.303, "birefringence_at_589_nm": 0.474, "abbe_number": null, "onset_of_direct_absorption_at_1_per_μm_eV": 2.19, "onset_above_band_gap_eV": 0.15, "onset_of_direct_absorption_at_10_per_μm_eV": 3.32, "direct_absorption_at_589_nm_per_μm": 0, "efficiency_of_an_ideal_solar_cell_0.5_μm_thick_by_direct_absorption_percent": 11.5}, "structure": {"cell": {"a": 13.793, "b": 7.255, "c": 10.01, "beta": 125.62}, "sites": [["Cs", "4i", 0.0754, 0, 0.354], ["Cs", "4i", 0.2814, 0, 0.1734], ["V", "4i", 0.3982, 0, 0.8416], ["Se", "4i", 0.3972, 0, 0.6132], ["S", "4g", 0, 0.2575, 0], ["S", "4i", 0.2209, 0, 0.7798]], "relaxed_in": "r²SCAN+rVV10", "starting_structure": "a calculated one from the Open Quantum Materials Database"}, "ground_state": {"method": "r²SCAN+rVV10", "program": "dft", "energy_above_hull_meV_per_atom": 6, "magnetic_order": "none"}, "notes_on_the_results": {"notes": ["Every transition is moved up by 1.16 eV, which makes the least direct gap 2.17 eV, as in HSE06. The band gap in HSE06 is 2.04 eV, and without phonons nothing is absorbed between the two.", "The transition across r²SCAN+rVV10's least direct gap, at a point near k = (0.01, 0.43, 0), is forbidden or nearly so: its Kane energy 2|p|²/m is under 0.01 eV. The first transition at that point whose mean Kane energy is 1 eV or more lies 1.85 eV higher.", "Some polarisation reaches 1 per μm at 2.17 eV, but from 2.33 to 2.55 eV none does, and only at 2.76 eV do they all. The first polarisation lies perpendicular to the ab plane and the last along b, 90° apart. In between, the strongest absorption falls back to 0.07 per μm, at 2.51 eV.", "Up to 9 eV, the mean ε₂, smoothed by 0.1 eV, has 6 peaks, of which the lowest in energy and the most prominent are 1.0 at 2.9 eV, 3.4 at 3.5 eV, 6.7 at 4.0 eV and 4.0 at 6.0 eV.", "The mean index rises by 0.1919 from 656 to 486 nm, for an Abbe number of 6.7, which doesn't count, since the crystal absorbs at or near those wavelengths.", "Sunlight (AM1.5G) offers 13.8 mA/cm² above the band gap of 2.04 eV, of which a film 500 nm thick on a mirror, with no reflection at its front, absorbs 7.2 by direct transitions. With only the radiative loss of a perfect absorber with that gap, a film's efficiency would be 11.5%. That is as uncertain as the absorption near the edge.", "The shift exceeds the gap that it corrects, so the strength of the absorption near the edge is uncertain.", "A weaker band lies below the main absorption, and the onset at 1 per μm may be either's.", "The remaining notes are on the crystal's structure and ground state.", "At its size, the gap in r²SCAN+rVV10 is typically 20 to 40% too narrow, by our tests, and can be under half the real one."]}, "run_times": {"this_property": ["HSE06 single point with band energies (12 atoms, 45 k-points, bands at 7 k-points): 22 s on 16 vCPUs (AMD EPYC).", "r²SCAN+rVV10 single point with independent-particle optics (12 atoms, 96 k-points, 48-point k-mesh for the optics, 139 bands, k·p interpolation between the k-points): 36 s on 16 vCPUs (Intel Xeon).", "r²SCAN+rVV10 single point with independent-particle optics (12 atoms, 96 k-points, 1 k-point for the optics, 31 empty bands): 14 s on 16 vCPUs (AMD EPYC).", "Together these used 19 vCPU-minutes."]}}